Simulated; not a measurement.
{"formula": "KScCr2O8", "space_group": "P-3m1", "property": "relaxed structure and formation energy", "method": {"name": "r²SCAN", "program": "dft", "known_error": "On oxides and halides in our tests, it missed measured formation enthalpies by 0.07 eV per atom and volumes by 1% on average. Its competing phases and elements may have used any of our builds. Put on one zero, their energies agreed within 0.13 meV per atom in nine of ten, but about one magnetic run in fifty ended in another state."}, "notes": ["A learned potential took the relaxation's first steps, and DFT finished it. No distortion of lower symmetry was looked for, except any that an order of spins or orbitals brings, so the crystal may be unstable against one.", "The hull is built from a list of measured and predicted phases of these elements, in the same method. Most of those were relaxed by a learned potential and then loosely by DFT, which in a few left the potential's cell as it was.", "In our tests the cohesive energies of 22 transition metals missed by 0.4 eV per atom on average, and a compound carries its elements' errors in proportion.", "A label such as O1 counts that element's sites, in the structure's order.", "Our list of phases has no other structure of this formula, so none was compared.", "In a chromate or an alkali metal's vanadate, the gap in r²SCAN can be too wide, as four were by 15 to 23% in our tests."], "structure": {"cell": {"a": 5.55, "c": 7.266}, "sites": [["K", "1a", 0, 0, 0], ["Sc", "1b", 0, 0, 0.5], ["Cr", "2d", "1/3", "2/3", 0.2501], ["O", "2d", "1/3", "2/3", 0.0308], ["O", "6i", 0.1708, 0.8292, 0.324]], "relaxed_in": "r²SCAN", "before_relaxation": {"source": "a calculated one from the Alexandria database", "space_group": "P-3m1", "cell": {"a": 5.625, "c": 7.521}, "sites": [["K", "1a", 0, 0, 0], ["Sc", "1b", 0, 0, 0.5], ["Cr", "2d", "1/3", "2/3", 0.2574], ["O", "2d", "1/3", "2/3", 0.042], ["O", "6i", 0.1702, 0.8298, 0.3291]]}}, "values": {"formation_energy_eV_per_atom": -2.365, "energy_above_hull_meV_per_atom": 0, "cohesive_energy_eV_per_atom": 5.25, "band_gap_eV": 2.64, "gap_is_direct": true, "least_direct_gap_eV": 2.64, "density_g_per_cm3": 2.71, "volume_Å3_per_atom": 16.15, "magnetic_order": "none", "dimensions_of_bonding": 3, "is_polar": false, "nearest_neighbours_Å": {"Cr–O": 1.59, "Sc–O": 2.08, "K–O": 2.87}, "neighbours": {"K": "12 O (6 at 2.87 and 6 at 3.21 Å)", "Sc": "6 O at 2.08 Å [ScO₆ octahedron, angles 86 to 94°]", "Cr": "4 O (1 at 1.59 and 3 at 1.65 Å) [CrO₄ tetrahedron]", "O1": "1 Cr at 1.59 Å and 3 K at 3.21 Å", "O2": "1 Cr at 1.65 Å, 1 Sc at 2.08 Å (Cr–O–Sc 161°) and 1 K at 2.87 Å"}, "shortest_distances_of_other_pairs_Å": {"K–Sc": 3.63, "Sc–Cr": 3.68, "K–Cr": 3.68}, "lowest_mixture_of_other_formulas": [{"formula": "Sc2Cr3O12", "space_group": "R32", "share_of_atoms": 0.472, "formation_energy_eV_per_atom": -2.385, "structure_is_from": "our own calculations"}, {"formula": "K2Cr2O7", "space_group": "C2/c", "share_of_atoms": 0.458, "formation_energy_eV_per_atom": -2.031, "structure_is_from": "the Materials Project"}, {"formula": "Sc2O3", "space_group": "Ia-3", "share_of_atoms": 0.069, "formation_energy_eV_per_atom": -3.857, "structure_is_from": "the Materials Project"}], "energy_above_that_mixture_meV_per_atom": -40}, "notes_on_the_results": {"notes": ["Through its 6 O, Sc shares corners with 6 Cr. Through its 4 O, Cr shares corners with 3 Sc. That count leaves out K.", "The formation energy is relative to bcc K, hcp Sc (ferromagnetic in r²SCAN, unlike the real metal; the moments lower that metal by about 40 meV per Sc atom), antiferromagnetic bcc Cr and O₂ molecules.", "The relaxed crystal is itself among the listed phases, one from Alexandria.", "No moments survive from a start with parallel spins.", "The band gap is direct, at Γ."]}, "run_times": {"relaxation_and_ground_state": ["The learned potential PET-OMat, first guess at the structure, which DFT may not use (12 atoms): 8 s on 4 vCPUs (Intel Xeon).", "r²SCAN single point, 2 runs (12 atoms): 7 s (48 k-points, spin-polarised) and 7 s (240 k-points) on 4 vCPUs (AMD EPYC).", "r²SCAN relaxation (12 atoms, 48 k-points, 6 steps): 15 s on 4 vCPUs (Intel Xeon).", "r²SCAN single point with band energies, 2 runs (12 atoms, 4×4×4 k-mesh): 5 s (bands at 8 k-points) and 8 s (bands at 38 k-points) on 4 vCPUs (AMD EPYC).", "Together these used 3.3 vCPU-minutes."]}}